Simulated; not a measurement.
{"formula": "Y4SbPTe2", "space_group": "P2/m", "property": "Mössbauer parameters", "of": {"nucleus": "121Sb"}, "method": {"name": "r²SCAN+rVV10", "program": "dft", "known_error": "In our tests its isomer shifts missed 16 measured ones by 0.5 mm/s on average, and its quadrupole couplings missed 83 measured ones of various elements, three of them Sb's, by 10% in the median."}, "notes": ["The parameters are for atoms at rest. Velocities are for the γ ray of 37.13 keV. The coupling is eQVzz, for the ground level's tabulated quadrupole moment Q of −543 mb (Stone, IAEA, INDC(NDS)-0833, 2021).", "The isomer shift is against InSb, from the density at the nucleus by a straight line that is fitted to the measured shifts of 16 sites. In our tests that line put InSb itself at +0.47 mm/s, and not at zero. How well it ranks similar crystals hasn't been tested.", "Spin–orbit coupling is left out, which can move the gradients at and beside Sb and Te. In our tests it moved some heavy elements' by next to nothing, and Bi's in Bi₂Se₃ by over half."], "caution": "Some of these results are doubtful; see the notes after them.", "values": {"sites": {"Sb": {"isomer_shift_mm_per_s": 1.67, "quadrupole_coupling_mm_per_s": -0.46, "Vzz_1e21_V_per_m2": 1.06, "asymmetry": 0.6, "Vzz_axis": "at 46° to its shortest bond (to Y)"}}}, "structure": {"cell": {"a": 7.38, "b": 4.233, "c": 7.464, "beta": 108.95}, "sites": [["Y", "2m", 0.2768, 0, 0.7824], ["Y", "2n", 0.26, 0.5, 0.2271], ["Sb", "1a", 0, 0, 0], ["P", "1e", 0.5, 0.5, 0], ["Te", "1f", 0, 0.5, 0.5], ["Te", "1g", 0.5, 0, 0.5]], "relaxed_in": "r²SCAN+rVV10", "starting_structure": "a calculated one from the Alexandria database"}, "ground_state": {"method": "r²SCAN+rVV10", "program": "dft", "energy_above_hull_meV_per_atom": 29, "magnetic_order": "none"}, "notes_on_the_results": {"notes": ["At Sb, a coarser mesh of k-points changes the quadrupole coupling by 0.02 mm/s.", "By Löwdin's projections, Sb's valence shell holds 1.48 s and 3.99 p electrons, of which the p orbital along the axis of Vzz holds 1.33 electrons, and the two across it 1.33 each on average. These counts move charge from anions to cations, so they compare only between sites with like neighbours, and to about 0.03 electron. In our tests an imbalance of under 0.2 electron followed the gradient poorly. In a few test crystals an s electron was worth about −19 mm/s of shift, and a p electron +1."]}, "run_times": {"this_property": ["r²SCAN+rVV10 single point with electric field gradients, 2 runs (8 atoms): 18 s (864 k-points) and 31 s (1,760 k-points) on 16 vCPUs (AMD EPYC).", "r²SCAN+rVV10 single point (8 atoms, 384 k-points): 13 s on 16 vCPUs (AMD EPYC).", "Together these used 17 vCPU-minutes."]}}